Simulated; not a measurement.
{"formula": "CaAg2ZrF8", "space_group": "Pmmm", "property": "orbital make-up of the electronic states", "method": {"name": "r²SCAN, with Löwdin's projections of the states", "program": "our DFT code", "known_error": "In our tests on 61 crystals, our DFT code and VASP agreed within 0.05 eV on a centre and 1 point on a share nine times in ten, but another choice of orbitals often changes a share by 10 to 60% of itself, and typically moves a centre by 0.1 eV, or by 0.3 for an early metal's d and 0.7 for a metal's p."}, "notes": ["Our DFT code projects the states on free atoms' orbitals, made orthogonal by Löwdin's method, and our own script averages over energy, so counts and shares are approximate.", "A shell's centre is the mean energy of the middle 80% of its filled states, over all its element's atoms, and its marks are the means around their 10% and 90% points. Its count includes its share of the bonds, so a formally empty shell has one too.", "What a shell has below the lowest energy that is counted, as in the 2s bands of N, O and F, is left out, so its count can be short.", "Energies are from the valence-band top, and states are counted down to −12 eV. A shell may have gaps between its marks, so its centre is a mean and needn't be a level. Weight in a distant band can pull a mark far out, and the centre too.", "The shares of the highest filled and the lowest empty state are means over any states that are degenerate with them. Those within 0.3 eV can differ, since a flatter band nearby can outweigh that state.", "The empty d shell of Ca is projected on for the shares, and not for the counts.", "The d shell of Ca is wide enough to take in part of the neighbours' states, so its weight in the filled states can be too high.", "The remaining notes are on the crystal's structure and ground state.", "r²SCAN puts Cu's and Ag's filled d levels too high, so such a compound's gap is typically 1 to 2 eV too narrow, and can close."], "caution": "Some of these results are doubtful; see the notes after them.", "values": {"filled_shells": {"Ag 4d": {"electrons_per_atom": 10.0, "centre_eV": -0.63, "lower_mark_eV": -2.2, "upper_mark_eV": -0.2}, "Zr 4d": {"electrons_per_atom": 1.4, "centre_eV": -5.78, "lower_mark_eV": -6.4, "upper_mark_eV": -3.7}, "F 2p": {"electrons_per_atom": 5.7, "centre_eV": -4.16, "lower_mark_eV": -5.9, "upper_mark_eV": -2.7}}, "shares_within_0.3_eV_of_the_valence_band_top_percent": {"Ag 4d": 81, "F 2p": 17, "the rest": 1}, "shares_within_0.3_eV_of_the_conduction_band_bottom_percent": {"Zr 4d": 16, "F 2p": 4, "Ag 4d": 1, "the rest": 79}, "shares_of_the_highest_filled_state_percent": {"Ag 4d": 77, "F 2p": 22}, "shares_of_the_lowest_empty_state_percent": {"Zr 4d": 11, "F 2p": 2, "Ag 4d": 1, "the rest": 87}}, "structure": {"cell": {"a": 3.732, "b": 5.867, "c": 7.608}, "sites": [["Ag", "2q", 0, 0, 0.235], ["Ca", "1f", 0.5, 0.5, 0], ["Zr", "1h", 0.5, 0.5, 0.5], ["F", "2m", 0, 0.2729, 0], ["F", "2n", 0, 0.3023, 0.5], ["F", "4v", 0.5, 0.2889, 0.2815]], "relaxed_in": "r²SCAN", "starting_structure": "a calculated one from the Alexandria database"}, "ground_state": {"method": "r²SCAN", "program": "our DFT code", "energy_above_hull_meV_per_atom": 61, "magnetic_order": "none"}, "notes_on_the_results": {"notes": ["The rest of the states lies in shells that aren't named, such as most elements' outer s, or in no orbital, as between the atoms. At the conduction-band bottom it is so large that the named shells are a poor description. Most metals' empty p shells aren't projected on, so their neighbours' counts and shares take in part of that weight."]}, "run_times": {"this_property": ["Our DFT code, r²SCAN single point with density of states, 2 runs (12 atoms, 140 k-points, 1,200-point k-mesh for the density of states): 16 to 18 s each on 16 vCPUs (AMD EPYC).", "Of these, the runs added for the analysis of the shells (methods run: r²SCAN) used 4.3 vCPU-minutes.", "Of these, the runs added for the analysis of the band edges (methods run: r²SCAN) used 4.8 vCPU-minutes.", "A calculation may also rest on runs that weren't added for it."]}}